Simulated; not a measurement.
{"formula": "TlInSe2", "space_group": "I4/mcm", "property": "the gap and the moments in a hybrid functional", "method": {"name": "a hybrid functional, starting from the crystal as relaxed in r²SCAN+rVV10", "program": "dft", "settings": {"hybrid": "B3LYP"}, "run_in": "B3LYP", "as_run": ["The DFT code calculated the crystal as relaxed in r²SCAN+rVV10, with no atom moved, in B3LYP, which has 20% exact exchange at every range, with parameters fitted to molecules."], "in_general": "Bands and any moments are made self-consistent in the hybrid from the ground state's magnetic order, with atoms held and without spin–orbit coupling. The less a crystal screens, the more exact exchange it needs. In our tests against 125 nonmagnetic solids' measured gaps, HSE06 was mostly nearer where PBE0 gave under 5 eV, which averaged 0.5 too wide. PBE0 was nearer above. Beyond 6.5 eV both fell short. The DFT code gives the levels and the moments, and our own scripts find the band edges among them.", "caveats": ["Spin–orbit coupling, which is left out, may narrow this gap. In our tests on 202 insulators with thallium, pooled over methods from PBE and r²SCAN to hybrids and G₀W₀, it took 0.15 eV off the gap in the median, and up to 1.0."]}, "notes": ["The DFT code calculated the crystal as relaxed in r²SCAN+rVV10, with no atom moved, in B3LYP, which has 20% exact exchange at every range, with parameters fitted to molecules."], "structure": {"cell": {"a": 8.06, "c": 6.859}, "sites": [["Tl", "4a", 0, 0, 0.25], ["In", "4b", 0, 0.5, 0.25], ["Se", "8h", 0.1736, 0.6736, 0]], "relaxed_in": "r²SCAN+rVV10", "starting_structure": "a measured one from the Crystallography Open Database"}, "values": {"band_gap_by_B3LYP_in_eV": 1.59}, "notes_on_the_results": {"notes": ["Band gap (B3LYP): 1.59 eV, direct, at the zone-boundary point k = (1, 0, 0). Spin–orbit coupling, which is left out, may narrow this gap. In our tests on 202 insulators with thallium, pooled over methods from PBE and r²SCAN to hybrids and G₀W₀, it took 0.15 eV off the gap in the median, and up to 1.0. r²SCAN+rVV10's own gap is 0.92 eV, and direct. Here k is in the reciprocal axes of the conventional cell."]}, "run_times": {"this_calculation": ["B3LYP single point (8 atoms, 4×4×4 k-mesh): 17 s on 16 vCPUs (AMD EPYC).", "B3LYP single point with band energies (8 atoms, 4×4×4 k-mesh, bands at 2 k-points): 88 s on 16 vCPUs (Intel Xeon).", "Together these used 28 vCPU-minutes."]}}